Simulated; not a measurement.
{"formula": "C20H16F8I4O4", "space_group": "P-1", "property": "relaxed structure and formation energy", "method": {"name": "r²SCAN+rVV10", "program": "dft", "known_error": "On molecular and organic crystals with hydrogen in our tests, none with a Hubbard U, it put 14 formation energies 0.1 eV per atom below their measured enthalpies, and made volumes 5% too small, on average. Its competing phases and elements may have used any of our builds. Put on one zero, their energies agreed within 0.13 meV per atom in nine of ten, but about one magnetic run in fifty ended in another state."}, "notes": ["The values with spin–orbit coupling rest on a further run, with no atom moved. All the others leave it out.", "The hull is built from a list of measured and predicted phases of these elements, in the same method. Most of those were relaxed by a learned potential and then loosely by DFT, which in a few left the potential's cell as it was.", "The formation energy leaves out zero-point energy, which matters with so much hydrogen.", "The cohesive energy is relative to free atoms, and not to free molecules.", "An organic compound can lie far above the hull and still keep, since its bonds change only over high barriers.", "The groups are judged by their atoms' distances, and leave out bonds to metals.", "A label such as C1 counts that element's sites, in the structure's order.", "The formation energy is relative to graphite, H₂ molecules, O₂ molecules, solid I₂ and F₂ molecules.", "Our list of phases has no other structure of this formula, so none was compared.", "In a crystal of molecules, the gap in r²SCAN+rVV10 was typically 35 to 45% narrower than by G₀W₀ in our tests."], "structure": {"cell": {"a": 7.275, "b": 8.366, "c": 12.063, "alpha": 94.16, "beta": 104.38, "gamma": 112.35}, "sites": [["C", "2i", 0.029, 0.0947, 0.1051], ["C", "2i", 0.068, 0.0874, 0.9122], ["C", "2i", 0.097, 0.1814, 0.0195], ["C", "2i", 0.1305, 0.3287, 0.4911], ["C", "2i", 0.2173, 0.4539, 0.4148], ["C", "2i", 0.3513, 0.1771, 0.5389], ["C", "2i", 0.3748, 0.8225, 0.9674], ["C", "2i", 0.4099, 0.9111, 0.0775], ["C", "2i", 0.4151, 0.7575, 0.4196], ["C", "2i", 0.4651, 0.91, 0.8882], ["H", "2i", 0.0207, 0.2007, 0.4368], ["H", "2i", 0.0457, 0.3781, 0.5374], ["H", "2i", 0.0896, 0.4471, 0.3407], ["H", "2i", 0.2803, 0.0586, 0.574], ["H", "2i", 0.2965, 0.1424, 0.4436], ["H", "2i", 0.3269, 0.4196, 0.3812], ["H", "2i", 0.3559, 0.7044, 0.3261], ["H", "2i", 0.3714, 0.8672, 0.4343], ["O", "2i", 0.2915, 0.31, 0.5775], ["O", "2i", 0.3206, 0.6276, 0.4821], ["I", "2i", 0.165, 0.2113, 0.7802], ["I", "2i", 0.4114, 0.7765, 0.723], ["F", "2i", 0.0563, 0.1921, 0.2056], ["F", "2i", 0.1895, 0.3563, 0.0424], ["F", "2i", 0.2499, 0.6517, 0.9386], ["F", "2i", 0.3188, 0.8198, 0.1498]], "relaxed_in": "r²SCAN+rVV10", "before_relaxation": {"source": "a measured one from the Crystallography Open Database", "space_group": "P-1", "cell": {"a": 7.54, "b": 8.608, "c": 12.241, "alpha": 94.01, "beta": 103.78, "gamma": 113.58}, "sites": [["C", "2i", 0.0286, 0.092, 0.1023], ["C", "2i", 0.0665, 0.0843, 0.9133], ["C", "2i", 0.0946, 0.1741, 0.0181], ["C", "2i", 0.1398, 0.3295, 0.4943], ["C", "2i", 0.2222, 0.453, 0.4199], ["C", "2i", 0.353, 0.1851, 0.5381], ["C", "2i", 0.3812, 0.827, 0.9706], ["C", "2i", 0.4165, 0.9152, 0.0781], ["C", "2i", 0.4222, 0.7502, 0.4228], ["C", "2i", 0.4656, 0.9102, 0.8912], ["H", "2i", 0.048, 0.2177, 0.4468], ["H", "2i", 0.063, 0.3693, 0.5328], ["H", "2i", 0.1124, 0.447, 0.3568], ["H", "2i", 0.2908, 0.0804, 0.5668], ["H", "2i", 0.3057, 0.1577, 0.4551], ["H", "2i", 0.3129, 0.4224, 0.3884], ["H", "2i", 0.3725, 0.7014, 0.3417], ["H", "2i", 0.3872, 0.8457, 0.4339], ["O", "2i", 0.2947, 0.3113, 0.5779], ["O", "2i", 0.3275, 0.622, 0.4844], ["I", "2i", 0.165, 0.2081, 0.7842], ["I", "2i", 0.4114, 0.776, 0.7292], ["F", "2i", 0.056, 0.1867, 0.202], ["F", "2i", 0.1875, 0.3482, 0.0408], ["F", "2i", 0.2627, 0.6576, 0.9458], ["F", "2i", 0.3294, 0.827, 0.1519]]}}, "values": {"formation_energy_eV_per_atom": -0.409, "energy_above_hull_meV_per_atom": 377, "cohesive_energy_eV_per_atom": 4.56, "band_gap_eV": 3.77, "gap_is_direct": true, "least_direct_gap_eV": 3.77, "density_g_per_cm3": 2.52, "volume_Å3_per_atom": 12.43, "magnetic_order": "none", "formation_energy_with_spin_orbit_eV_per_atom": -0.408, "band_gap_with_spin_orbit_eV": 3.75, "least_direct_gap_with_spin_orbit_eV": 3.75, "covalent_groups_of_non_metals_per_formula_unit": {"C6F4I2": 2, "C8H16O4": 1}, "dimensions_of_bonding": 0, "is_polar": false, "nearest_neighbours_Å": {"C–H": 1.09, "C–F": 1.33, "C–C": 1.39, "C–O": 1.42, "C–I": 2.08}, "neighbours": {"C1, C3, C7 and C8": "1 F at 1.33 to 1.34 Å and 2 C at 1.39 Å", "C2 and C10": "2 C at 1.39 Å (118° apart) and 1 I at 2.08 to 2.09 Å", "C4, C5, C6 and C9": "2 H at 1.09 to 1.10 Å (108 to 109° apart), 1 O at 1.42 to 1.43 Å and 1 C at 1.51 Å (O–C–C 109 to 112°)", "H1, H2, H3, H4, H5, H6, H7 and H8": "1 C at 1.09 to 1.10 Å", "O1 and O2": "2 C at 1.42 to 1.43 Å (114° apart)", "I1 and I2": "1 C at 2.08 to 2.09 Å", "F1, F2, F3 and F4": "1 C at 1.33 to 1.34 Å"}, "lowest_mixture_of_other_formulas": [{"formula": "(H3O)(HF)F", "space_group": "P2_1/c", "share_of_atoms": 0.538, "formation_energy_eV_per_atom": -1.46, "structure_is_from": "the Materials Project"}, {"formula": "C", "share_of_atoms": 0.385}, {"formula": "I2", "share_of_atoms": 0.077}], "energy_above_that_mixture_meV_per_atom": 377}, "measured": ["Measured at an unlisted temperature: a = 7.540 Å, b = 8.608 Å, c = 12.241 Å, α = 94.01°, β = 103.78° and γ = 113.58° (Wang and Ji, CrystEngComm, 2024; COD 7249324). The relaxed volume is 7.0% smaller. In the measured cell, the relaxed fractional coordinates put every atom but H within 0.11 Å of its measured place, and every H within 0.26 Å. A measured place of H is often rough, above all where it was found with X-rays, which hardly see H and put it too near the atom that it is bonded to."], "notes_on_the_results": {"notes": ["DFT reaches this structure both by itself and after a learned potential has taken the relaxation's first steps. No distortion of lower symmetry was looked for, except any that an order of spins or orbitals brings, so the crystal may be unstable against one.", "Its volume ends 7% smaller than in the measured structure from which it began. The calculation leaves out thermal and zero-point expansion.", "The strongest bonds, judged by their lengths, form separate C₈H₁₆O₄ and C₆I₂F₄ groups, and the shortest contact between those is H–H at 2.39 Å. That joins two of one kind of part, and not parts of different kinds. Between atoms other than H it is F–F at 2.79 Å.", "No moments survive from a start with parallel spins.", "The band gap is direct, at the zone-boundary point k = (0, 0, 0.5). Here k is in the reciprocal axes of the conventional cell."]}, "run_times": {"relaxation_and_ground_state": ["The learned potential PET-MAD, first guess at the structure, which DFT may not use (52 atoms): 21 s on 4 vCPUs (Intel Xeon).", "r²SCAN+rVV10 single point, 3 runs (52 atoms): from 7 s (12 k-points) to 32 s (18 k-points, spin-polarised) on 16 vCPUs, summing to 69 s.", "r²SCAN+rVV10 relaxation, 5 runs (52 atoms): from 13 s (18 k-points, 2 steps) to 2.0 min (18 k-points, 13 steps) on 16 vCPUs, summing to 3.3 min.", "r²SCAN+rVV10 single point with band energies, 3 runs (52 atoms, 18 k-points): from 13 s (bands at 38 k-points) to 2.1 min (bands at 96 k-points) on 16 vCPUs, summing to 2.6 min.", "r²SCAN+rVV10+SOC single point with band energies (52 atoms, 12 k-points, bands at 14 k-points): 17 s on 16 vCPUs (AMD EPYC).", "Together these used 2.0 vCPU-hours."]}}